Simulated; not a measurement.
{"formula": "AgHgAlF6", "space_group": "P-31c", "property": "relaxed structure and formation energy", "method": {"name": "r²SCAN", "program": "dft", "known_error": "On oxides and halides in our tests, it missed measured formation enthalpies by 0.07 eV per atom and volumes by 1% on average. Its competing phases and elements may have used any of our builds. Put on one zero, their energies agreed within 0.13 meV per atom in nine of ten, but about one magnetic run in fifty ended in another state."}, "notes": ["A learned potential took the relaxation's first steps, and DFT finished it. No distortion of lower symmetry was looked for, except any that an order of spins or orbitals brings, so the crystal may be unstable against one.", "The values with spin–orbit coupling rest on a further run, with no atom moved. All the others leave it out.", "The hull is built from a list of measured and predicted phases of these elements, in the same method. Most of those were relaxed by a learned potential and then loosely by DFT, which in a few left the potential's cell as it was.", "In our tests the cohesive energies of 22 transition metals missed by 0.4 eV per atom on average, and a compound carries its elements' errors in proportion.", "Our list of phases has no other structure of this formula, so none was compared.", "r²SCAN puts Cu's and Ag's filled d levels too high, so such a compound's gap is typically 1 to 2 eV too narrow, and can close."], "values": {"formation_energy_eV_per_atom": -2.479, "energy_above_hull_meV_per_atom": 50, "cohesive_energy_eV_per_atom": 3.83, "band_gap_eV": 1.37, "gap_is_direct": true, "least_direct_gap_eV": 1.37, "density_g_per_cm3": 5.93, "volume_Å3_per_atom": 13.97, "magnetic_order": "none", "formation_energy_with_spin_orbit_eV_per_atom": -2.47, "band_gap_with_spin_orbit_eV": 1.27, "least_direct_gap_with_spin_orbit_eV": 1.27, "dimensions_of_bonding": 3, "is_polar": false, "nearest_neighbours_Å": {"Al–F": 1.81, "Hg–F": 2.31, "Ag–F": 2.47}, "neighbours": {"Ag": "6 F at 2.47 Å [AgF₆ octahedron, angles 84 to 96°]", "Hg": "6 F at 2.31 Å", "Al": "6 F at 1.81 Å [AlF₆ octahedron]", "F": "1 Al at 1.81 Å, 1 Hg at 2.31 Å and 1 Ag at 2.47 Å"}, "shortest_distances_of_other_pairs_Å": {"Hg–Al": 3.26, "Ag–Hg": 3.98, "Ag–Al": 3.98}, "lowest_mixture_of_other_formulas": [{"formula": "Ag2AlF5", "space_group": "Immm", "share_of_atoms": 0.444, "formation_energy_eV_per_atom": -2.545, "structure_is_from": "Alexandria"}, {"formula": "HgF2", "space_group": "Fm-3m", "share_of_atoms": 0.333, "formation_energy_eV_per_atom": -1.614, "structure_is_from": "the Materials Project"}, {"formula": "AlF3", "space_group": "R-3c", "share_of_atoms": 0.222, "formation_energy_eV_per_atom": -3.87, "structure_is_from": "the Materials Project"}], "energy_above_that_mixture_meV_per_atom": 50}, "structure": {"cell": {"a": 5.641, "c": 9.128}, "sites": [["Ag", "2b", 0, 0, 0], ["Hg", "2c", "1/3", "2/3", 0.25], ["Al", "2d", "2/3", "1/3", 0.25], ["F", "12i", 0.0648, 0.4042, 0.6378]], "relaxed_in": "r²SCAN", "before_relaxation": {"source": "a calculated one from the Alexandria database", "space_group": "P-31c", "cell": {"a": 5.71, "c": 9.557}, "sites": [["Ag", "2b", 0, 0, 0], ["Hg", "2c", "1/3", "2/3", 0.25], ["Al", "2d", "2/3", "1/3", 0.25], ["F", "12i", 0.0653, 0.4036, 0.641]]}}, "notes_on_the_results": {"notes": ["Through its 6 F, Ag shares corners with 6 Hg and 6 Al. Through its 6 F, Hg shares edges with 3 Al, and corners with 6 Ag. Through its 6 F, Al shares edges with 3 Hg, and corners with 6 Ag.", "The formation energy is relative to fcc Ag, solid Hg, fcc Al and F₂ molecules.", "No moments survive from a start with parallel spins.", "The band gap is direct, at Γ. The valence bands are as high at a point near k = (0.5, −0.25, 0.47), to within 0.01 eV. Here k is in the reciprocal axes of the conventional cell."]}, "run_times": {"relaxation_and_ground_state": ["The learned potential PET-MAD, first guess at the structure, which DFT may not use (18 atoms): 13 s on 4 vCPUs (AMD EPYC).", "r²SCAN single point, 3 runs (18 atoms): from 12 s (24 k-points) to 27 s (196 k-points) on 4 vCPUs (Intel Xeon), summing to 55 s.", "r²SCAN relaxation (18 atoms, 48 k-points, 4 steps): 19 s on 4 vCPUs (Intel Xeon).", "r²SCAN single point with band energies (18 atoms, 48 k-points, bands at 52 k-points): 6 s on 16 vCPUs (AMD EPYC).", "r²SCAN single point with band energies (18 atoms, 48 k-points, bands at 33 k-points): 8 s on 4 vCPUs (AMD EPYC).", "r²SCAN+SOC single point with band energies (18 atoms, 24 k-points, bands at 10 k-points): 7 s on 16 vCPUs (AMD EPYC).", "Together these used 9.8 vCPU-minutes."]}}